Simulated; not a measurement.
{"formula": "TmCuS2", "space_group": "Pnma", "property": "electric field gradients and quadrupole couplings", "method": {"name": "r²SCAN", "program": "our DFT code", "known_error": "In our tests on 74 crystals, 83 quadrupole couplings of various elements lay typically 10% from the measured ones, and within 25% four times in five, though small ones can be far off."}, "notes": ["The gradients are for atoms at rest. Vzz is the tensor's principal value of largest size. A coupling is the size of eQVzz/h, for the isotope's tabulated quadrupole moment Q (Stone, IAEA, INDC(NDS)-0833, 2021). A site's number counts its element's sites in the structure's order.", "Any hyperfine field from the 4f moments of Tm is left out.", "The remaining notes are on the crystal's structure and ground state.", "Tm is calculated as trivalent, with its 4f electrons held in the core, so their moment and levels are left out. Its PAW file is pslibrary's, regenerated with an added f projector that was set by agreement with VASP.", "Tm's empty 4f level may really lie below the conduction band, and narrow the gap.", "r²SCAN puts Cu's and Ag's filled d levels too high, so such a compound's gap is typically 0.6 to 1.1 eV too narrow, and can close."], "structure": {"cell": {"a": 13.21, "b": 3.896, "c": 6.201}, "sites": [["Tm", "4c", 0.1342, 0.25, 0.0001], ["Cu", "4c", 0.455, 0.25, 0.8798], ["S", "4c", 0.2948, 0.25, 0.7391], ["S", "4c", 0.4602, 0.25, 0.2575]], "relaxed_in": "r²SCAN", "starting_structure": "a calculated one from the Materials Project"}, "values": {"sites": {"Tm": {"Vzz_1e21_V_per_m2": null}, "Cu": {"Vzz_1e21_V_per_m2": -3.15, "asymmetry": 0.11, "Vzz_axis": "towards a neighbouring S", "isotope": "63Cu", "quadrupole_coupling_size_MHz": 16.7, "highest_NQR_line_MHz": 8.39}, "S1": {"Vzz_1e21_V_per_m2": 4.5, "asymmetry": 0.24, "isotope": "33S", "quadrupole_coupling_size_MHz": 7.55, "highest_NQR_line_MHz": 3.81}, "S2": {"Vzz_1e21_V_per_m2": -5.03, "asymmetry": 0.06, "isotope": "33S", "quadrupole_coupling_size_MHz": 8.44, "highest_NQR_line_MHz": 4.22}}}, "ground_state": {"method": "r²SCAN", "program": "our DFT code", "energy_above_hull_meV_per_atom": 0, "magnetic_order_without_4f_moments": "none"}, "notes_on_the_results": {"notes": ["In 10²¹ V/m², Vzz comes out as −2.23 (asymmetry 0.71) at Tm. That isn't given as a value, since the 4f electrons are frozen as a round shell, which leaves out their own gradient.", "Among the atoms of Cu, Vzz lies along 2 different directions.", "By Löwdin's projections, Cu's d orbitals hold 9.80 electrons, and dxy + dx²−y² − (dxz + dyz)/2 − dz² is −0.01, with z along the axis of Vzz. These counts move charge from anions to cations, so they compare only between sites with like neighbours, and to about 0.03 electron. A positive imbalance makes Vzz more positive, but uneven p orbitals, which aren't counted, often outweigh it.", "The remaining notes are on the crystal's structure and ground state.", "The crystal's relaxation began in space group P2_12_12_1 with 16 atoms in the primitive cell, and ended within 0.03 Å of the higher symmetry of space group Pnma."]}, "run_times": {"this_property": ["Our DFT code, r²SCAN single point with electric field gradients (16 atoms, 112 k-points): 25 s on 4 vCPUs (AMD EPYC).", "Our DFT code, r²SCAN single point (16 atoms, 112 k-points): 37 s on 4 vCPUs (AMD EPYC).", "Together these used 4.1 vCPU-minutes."]}}